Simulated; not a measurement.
{"formula": "VTeS", "space_group": "C2/m", "property": "Bader charges", "method": {"name": "r²SCAN+rVV10, with Bader's analysis of the density", "program": "our DFT code", "known_error": "In our tests on over 100 crystals, our DFT code's and VASP's mean charges of an element differed by 0.01 e in the median, and by about 0.3 e at most, in perchlorates, where our DFT code's match a calculation with all the electrons."}, "notes": ["A Bader charge is not an oxidation state: in a salt it's usually smaller, and in an alloy it also counts how the atoms share the space.", "Our own script averages the atoms' charges, and gives any maximum of the density on a bond between two like atoms of a non-metal or metalloid to those atoms.", "Electrons between the atoms, as in an electride, count as an atom's unless the density has a maximum there.", "The values leave out spin–orbit coupling.", "The remaining notes are on the crystal's structure and ground state.", "Without a U, r²SCAN+rVV10 can turn an insulating sulfide or selenide with moments into a metal, as r²SCAN did GaV₄S₈ in our tests, though most such metals had no gap in HSE06 either.", "r²SCAN+rVV10 can give a metal moments that are too large, or that the real one lacks, and can choose the wrong order."], "caution": "The crystal's structure or ground state is in some doubt; see the notes after the results.", "structure": {"cell": {"a": 13.673, "b": 3.306, "c": 6.395, "beta": 115.67}, "sites": [["V", "4i", 0.2454, 0, 0.1932], ["Te", "4i", 0.123, 0, 0.4496], ["S", "4i", 0.3709, 0, 0.0377]], "relaxed_in": "r²SCAN+rVV10", "starting_structure": "a calculated one from the Alexandria database"}, "values": {"mean_charges_e": {"V": 1.34, "Te": -0.42, "S": -0.93}, "mean_basin_volumes_Å3": {"V": 10.0, "Te": 31.4, "S": 23.8}}, "ground_state": {"method": "r²SCAN+rVV10", "program": "our DFT code", "energy_above_hull_meV_per_atom": 105, "magnetic_order": "antiferromagnetic", "kind_of_order_is_decided_in_this_method": false}, "notes_on_the_results": {"notes": ["The remaining notes are on the crystal's structure and ground state.", "The magnetic order is undecided, since the lowest states are too close to rank with confidence."]}, "run_times": {"this_property": ["Our DFT code, r²SCAN+rVV10 single point with Bader charges (12 atoms, 480 k-points, spin-polarised): 77 s on 16 vCPUs (AMD EPYC)."]}}